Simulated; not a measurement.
{"material": "amorphous Ge₂₆Se₇₄", "family": "selector and phase-change alloys", "design": {"base": "Se", "second": "Ge", "second_percent": 26, "third": null, "third_percent": 0, "fourth": null, "fourth_percent": 0}, "nominal_atomic_percent": {"Ge": 26.0, "Se": 74.0}, "method": "One cell of this glass, which learned potentials quenched from the melt and DFT then relaxed. One cell's values scatter about the glass's. The melts were cooled under a load, which was chosen to bring six trial glasses near their measured densities. So fast a quench leaves more disorder than a real glass has, and the composition may really crystallise or unmix. VASP then calculated the cells in r²SCAN+rVV10 at one k-point, without spin. A cell counts as relaxed if no force is over 0.15 eV/Å. A learned potential proposes how the ions follow a strain or a field, and directions in which it slides are pinned. That can leave one cell's modulus a fifth too high. The moduli are Voigt's averages, an upper bound. Neighbours are counted within 0.4 Å of the sum of their covalent radii but not across four-membered rings, and their means are over the atoms. The mean bond length averages each kind of bond's median. The formation energy is from the elements' crystals and molecules, whose runs had their own cutoff and k-meshes, with no correction. The electrons' responses are plain r²SCAN's. The spectrum is of independent electrons on a finer mesh, with the empty bands raised by HSE06's shift. Tauc's line is fitted where α is 100,000 to 400,000 per cm. The index is at 1550 nm, from that spectrum alone. The index leaves out the defects' absorption, below the Tauc gap or under 0.25 eV in r²SCAN. A nearly gapless cell's index can be a fifth from the others'.", "check_against_measurements": {"summary": "Against measurements on chalcogenide films and glasses, this method's mean error, and its root-mean-square error in a change, were: density 3% low and 4% (32 cases, and 1 with no value); Young's modulus 14% low and 20% (32 cases); index 7% high and 11% (18 cases); dielectric constant κ 4% high and 24% (8 cases, and 2 with no value); Tauc gap 22% low and 29% (27 cases). Over amorphous materials of all sorts, they were 1% high and 2% for 50 bond lengths, and 1% high and 13% for 53 coordination numbers. Between like materials the Tauc gap did no better than predicting no change. There were too few cases to judge dielectric constant κ. No formation energy or thermal conductivity was compared.", "properties": {"density": {"bar": "met", "least_change_taken_as_resolved": "10%"}, "Young's modulus": {"bar": "missed, with an error in a change of 20%, against a bar of 13% and 44% for predicting no change", "least_change_taken_as_resolved": "22%"}, "refractive index": {"bar": "missed, with an error in a change of 11%, against a bar of 3.5% and 22% for predicting no change", "least_change_taken_as_resolved": "13%"}, "mean bond length": {"bar": "missed, with an error in a change of 2.7% among films, against a bar of 2% and 22% for predicting no change", "least_change_taken_as_resolved": "4%"}, "mean coordination number": {"bar": "missed, with an error in a change of 13% (15% among films), against a bar of 10% and 69% for predicting no change", "least_change_taken_as_resolved": "17%"}}, "failed": {"Tauc gap, between like materials": "an error in a change of 29%, against a bar of 9% and 24% for predicting no change"}}, "atoms_in_the_cell": {"Ge": 26, "Se": 74}, "density_g_per_cm3": 4.172, "youngs_modulus_gpa": 12.905, "mean_coordination": 2.52, "mean_bond_length_angstrom": 2.374, "formation_energy_ev_per_atom": -0.148, "bulk_modulus_gpa": 10.256, "shear_modulus_gpa": 5.001, "failures": [], "structure_from_the_learned_potential": {"cubic_cell_side_angstrom": 14.555, "positions_angstrom": {"Ge": [[4.761, 6.165, 7.903], [6.574, 12.711, 8.902], [2.157, 13.35, 2.333], [10.683, 7.778, 0.498], [6.905, 11.691, 5.386], [13.605, 5.342, 1.605], [9.95, 4.076, 11.928], [7.112, 9.517, 13.947], [7.509, 13.961, 11.606], [3.532, 8.252, 14.26], [12.558, 11.0, 9.093], [0.496, 3.698, 10.996], [10.341, 10.812, 0.374], [1.812, 5.287, 2.702], [0.264, 12.267, 5.18], [13.41, 8.257, 7.95], [7.615, 2.962, 14.379], [3.251, 2.069, 2.241], [12.287, 5.604, 10.241], [8.957, 2.399, 6.153], [6.981, 8.05, 5.576], [5.335, 13.691, 3.716], [9.217, 6.0, 5.761], [11.419, 3.7, 4.17], [3.188, 10.181, 11.887], [5.573, 7.638, 11.248]], "Se": [[9.986, 3.494, 14.22], [1.85, 0.673, 0.918], [0.651, 11.595, 1.808], [8.703, 6.41, 0.475], [4.246, 12.922, 8.414], [4.337, 3.396, 0.548], [9.02, 4.362, 7.468], [8.144, 3.046, 10.834], [12.408, 2.629, 6.106], [2.54, 3.276, 12.092], [0.914, 11.854, 7.47], [4.52, 6.468, 13.07], [1.874, 1.161, 9.334], [3.286, 8.456, 2.067], [7.085, 11.719, 10.984], [0.929, 10.416, 3.831], [7.677, 13.418, 3.92], [10.766, 13.853, 10.406], [0.466, 2.98, 8.721], [10.329, 6.352, 11.353], [13.846, 12.971, 8.723], [7.369, 6.101, 4.29], [10.769, 9.285, 13.183], [10.583, 11.465, 10.277], [11.043, 14.053, 1.821], [9.237, 2.847, 3.83], [7.17, 9.815, 4.018], [7.312, 0.356, 9.441], [12.619, 6.586, 14.436], [2.068, 12.181, 11.46], [3.883, 6.4, 2.96], [10.715, 9.383, 2.244], [13.339, 2.423, 12.154], [8.884, 7.988, 6.997], [4.768, 10.337, 13.835], [4.628, 12.327, 5.58], [1.709, 14.063, 4.558], [2.628, 6.131, 8.936], [14.478, 6.51, 3.479], [8.085, 11.594, 0.031], [12.309, 6.107, 7.944], [0.804, 8.197, 6.591], [12.029, 9.95, 7.023], [6.883, 1.245, 6.349], [5.636, 2.588, 7.875], [4.301, 9.276, 10.051], [12.527, 12.888, 5.041], [7.702, 8.48, 11.897], [11.886, 12.578, 0.16], [9.744, 14.323, 12.433], [12.601, 3.261, 2.166], [11.29, 6.051, 4.568], [6.586, 3.814, 12.391], [12.746, 14.502, 3.305], [10.809, 1.012, 6.706], [13.724, 9.192, 10.123], [1.965, 3.272, 3.866], [4.856, 1.431, 3.869], [3.652, 2.475, 10.117], [4.879, 4.31, 6.415], [7.182, 8.011, 1.235], [7.455, 0.616, 0.305], [6.323, 6.004, 9.702], [8.009, 11.493, 7.449], [1.105, 4.884, 0.465], [14.359, 5.948, 11.31], [4.864, 8.196, 6.643], [4.387, 12.597, 1.886], [1.448, 5.981, 6.931], [6.368, 4.155, 1.487], [1.579, 8.913, 13.073], [11.781, 3.074, 10.538], [5.878, 14.542, 13.244], [3.734, 13.62, 10.67]]}}, "structure_relaxed_by_dft": {"cubic_cell_side_angstrom": 14.546, "positions_angstrom": {"Ge": [[4.795, 6.337, 7.959], [6.906, 12.881, 8.79], [1.984, 13.49, 2.525], [10.772, 7.534, 0.358], [6.96, 11.748, 5.289], [13.521, 5.046, 1.403], [9.827, 4.092, 11.79], [7.309, 9.591, 13.933], [7.901, 14.033, 11.563], [3.484, 8.651, 13.978], [12.71, 10.706, 9.229], [14.51, 2.898, 11.659], [10.598, 10.633, 0.376], [1.753, 5.415, 2.549], [0.377, 12.183, 5.455], [13.32, 7.97, 7.887], [7.508, 2.97, 14.379], [3.109, 2.182, 2.392], [12.202, 5.227, 10.098], [8.852, 2.387, 6.121], [6.964, 8.108, 5.484], [5.234, 13.767, 3.725], [9.139, 5.961, 5.658], [11.335, 3.604, 4.096], [3.652, 10.846, 11.753], [5.656, 7.915, 11.162]], "Se": [[9.838, 3.545, 14.122], [1.443, 0.886, 1.259], [0.519, 11.646, 2.085], [8.657, 6.342, 0.365], [4.584, 13.298, 8.34], [4.196, 3.416, 0.614], [8.89, 4.369, 7.39], [7.854, 3.226, 10.842], [12.268, 2.622, 6.103], [2.367, 2.833, 11.776], [1.138, 11.57, 7.647], [4.377, 6.777, 12.873], [1.556, 1.139, 8.768], [2.711, 8.645, 1.657], [7.377, 11.815, 10.857], [1.048, 10.405, 4.011], [7.596, 13.525, 3.818], [11.064, 13.698, 10.355], [13.943, 1.742, 9.564], [10.401, 6.334, 11.246], [14.128, 12.621, 9.044], [7.231, 6.102, 4.248], [10.897, 9.138, 13.114], [10.701, 11.33, 10.317], [11.146, 13.795, 2.002], [9.12, 2.807, 3.787], [7.253, 9.864, 3.916], [7.714, 0.498, 9.404], [12.527, 6.155, 14.135], [2.765, 12.999, 11.507], [3.679, 6.808, 2.703], [10.928, 9.085, 2.168], [13.448, 2.206, 13.521], [8.891, 7.984, 6.872], [5.032, 10.574, 13.841], [4.656, 12.279, 5.545], [1.727, 14.053, 4.831], [2.733, 6.541, 9.128], [14.253, 6.455, 3.185], [8.405, 11.586, 0.067], [12.172, 5.901, 7.818], [0.642, 7.788, 6.43], [12.1, 9.847, 7.088], [6.762, 1.286, 6.404], [5.527, 2.595, 7.945], [4.583, 9.686, 9.928], [12.613, 12.767, 5.327], [7.836, 8.52, 11.897], [12.101, 12.457, 0.268], [10.126, 14.354, 12.387], [12.439, 3.037, 2.078], [11.192, 5.967, 4.441], [6.252, 3.648, 12.475], [12.722, 14.386, 3.579], [10.691, 0.982, 6.661], [13.787, 8.739, 10.087], [2.181, 3.647, 4.042], [4.677, 1.487, 4.038], [2.632, 3.104, 9.459], [4.656, 4.35, 6.612], [7.286, 8.065, 1.197], [7.543, 0.642, 0.408], [6.452, 6.261, 9.659], [8.188, 11.555, 7.286], [1.103, 4.511, 0.447], [14.304, 5.286, 11.124], [4.854, 8.297, 6.563], [4.201, 12.838, 1.85], [1.406, 5.79, 7.357], [6.251, 4.165, 1.509], [1.787, 9.747, 12.737], [11.27, 3.02, 10.221], [6.195, 14.426, 13.197], [4.456, 14.284, 10.534]]}}, "run_times": ["melt and quench on a learned NEP in LAMMPS, and an anneal on PET-MAD-S 1.6, 6 runs (100 atoms): 993 to 1,116 s each on 4 vCPUs (AMD EPYC).", "r²SCAN+rVV10 relaxation in VASP, 6 runs (100 atoms): 371 to 2,393 s each on 16 vCPUs (AMD EPYC, Intel Xeon).", "r²SCAN response to a field in VASP, 4 runs (100 atoms): 1,391 to 3,781 s each on 16 vCPUs (AMD EPYC, Intel Xeon).", "r²SCAN+rVV10 force constants in VASP, 4 runs (100 atoms): 448 to 1,057 s each on 16 vCPUs (AMD EPYC, Intel Xeon).", "r²SCAN+rVV10 elastic constants in VASP, 6 runs (100 atoms): 624 to 1,967 s each on 16 vCPUs (AMD EPYC, Intel Xeon).", "HSE06 levels in VASP, 4 runs (100 atoms): 123 to 212 s each on 16 vCPUs (AMD EPYC, Intel Xeon).", "r²SCAN optical spectrum in VASP, 4 runs (100 atoms): 357 to 948 s each on 16 vCPUs (AMD EPYC, Intel Xeon)."]}